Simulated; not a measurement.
{"formula": "Rb4Mg3H10", "space_group": "Cmce", "property": "surface energy and band edges", "of": {"face": "(0 0 1)", "termination": "half a plane of H, with Mg at 1.26 Å beneath it as cut"}, "method": {"name": "r²SCAN on a slab, with HSE06 for the band edges that are marked so", "program": "dft", "known_error": "In our tests on ten faces, ionisation energies were on average 0.4 eV off in HSE06 and 0.8 in r²SCAN, and up to 1.1 and 1.7 too low (MgO), and seven faces' affinities 0.3 and 0.4 eV off on average, and up to 0.9 and 1.2; the surface energy is untested."}, "notes": ["The band edges are the crystal's own, and leave out the face's states in the gap.", "The cut leaves half of one plane on each side, and a face that ends in a whole plane can have very different values.", "The cut breaks 18.9 Rb–H (2.90 to 3.36 Å) and 4.7 Mg–H (1.96 Å) bonds per nm², for the two new faces together.", "The slab is bare and stoichiometric. A learned potential (PET-OMat) chose its cut and starting positions, from which r²SCAN relaxed it, with its middle held. A reconstruction may have been missed.", "The remaining notes are on the crystal's structure and ground state.", "The gap in r²SCAN is typically 20 to 30% too narrow, by our tests."], "values": {"surface_energy_J_per_m2": 0.35, "ionisation_energy_eV": 5.14, "electron_affinity_eV": 1.16, "ionisation_energy_hse06_eV": 5.5, "electron_affinity_hse06_eV": 1.04, "gap_at_face_eV": 3.8, "filled_surface_states_above_valence_top_eV": 0.17, "tensile_surface_stress_averaged_over_directions_N_per_m": -0.1, "outer_atoms_move_out_from_slab_middle_A": {"H": -0.25}}, "structure": {"cell": {"a": 6.004, "b": 14.091, "c": 13.393}, "sites": [["Rb", "8f", 0, 0.04, 0.3611], ["Rb", "8f", 0, 0.243, 0.1042], ["Mg", "4a", 0, 0, 0], ["Mg", "8f", 0, 0.1239, 0.844], ["H", "8e", 0.25, 0.3856, 0.25], ["H", "8f", 0, 0.0252, 0.1447], ["H", "8f", 0, 0.2426, 0.3554], ["H", "16g", 0.2135, 0.0988, 0.9616]], "relaxed_in": "r²SCAN", "starting_structure": "a calculated one from the Materials Project", "slab": {"atoms": 68, "thickness_A": 26.8, "surface_cell": {"a": 6.0, "b": 7.66, "gamma": 66.9}}}, "ground_state": {"method": "r²SCAN", "program": "dft", "energy_above_hull_meV_per_atom": 0, "magnetic_order": "none"}, "run_times": {"this_property": ["The learned potential PET-OMat, first guess at the structure, which DFT may not use (34 atoms): 12 s on 4 vCPUs (AMD EPYC).", "The learned potential PET-OMat, screening and relaxations of candidate slabs, 4 runs: from 97 s (at most 128 atoms, 1 face) to 7.1 min (at most 128 atoms, 11 faces) on 16 vCPUs (AMD EPYC), summing to 17 min.", "r²SCAN relaxation in a fixed cell, 6 runs (cell with vacuum): from 14 s (34 atoms, 9 k-points, 4 steps) to 61 s (102 atoms, 6 k-points, 5 steps) on 16 vCPUs (AMD EPYC), summing to 3.7 min.", "r²SCAN single point, 8 runs (cell with vacuum): from 12 s (34 atoms, 12 k-points) to 57 s (102 atoms, 6 k-points) on 16 vCPUs (AMD EPYC), summing to 3.9 min.", "r²SCAN single point, 5 runs: from 19 s (34 atoms, 30 k-points) to 31 s (68 atoms, 2 k-points, cell with vacuum) on 4 vCPUs (AMD EPYC), summing to 1.9 min.", "r²SCAN single point with band energies, 3 runs (cell with vacuum): from 55 s (102 atoms, 8 k-points, bands at 14 k-points) to 85 s (102 atoms, 6 k-points, bands at 17 k-points) on 16 vCPUs (AMD EPYC), summing to 3.4 min.", "r²SCAN single point with band energies, 2 runs (34 atoms, bands at 1 k-point): 14 s (12 k-points) and 20 s (24 k-points) on 4 vCPUs (AMD EPYC).", "HSE06 single point with band energies (34 atoms, 12 k-points, bands at 4 k-points): 26 s on 16 vCPUs (AMD EPYC).", "HSE06 single point, 3 runs (cell with vacuum): from 16 s (34 atoms, 4 k-points) to 44 s (68 atoms, 2 k-points) on 16 vCPUs (AMD EPYC), summing to 93 s.", "Together these used 8.1 vCPU-hours.", "These runs were for 3 cuts of its faces together."]}}